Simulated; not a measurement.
{"formula": "Ba5BiSbO2", "space_group": "P4/mmm", "property": "Seebeck coefficient against doping and temperature", "of": {"carriers": "electrons"}, "method": {"name": "Boltzmann equation at a constant relaxation time, on HSE06's bands with spin–orbit coupling, as our own script fitted them to its levels and r²SCAN's", "program": "The DFT code and BoltzTraP2 26.3.1", "known_error": "In our tests on 16 doped crystals with gaps under 1 eV in r²SCAN, it missed 66 measured coefficients by 20 μV/K in the median, and nine in ten by under 70. Our checks add no k-points between the lines that a note describes, so a value can occasionally be off by several times what they show, above all where many bands cross near an edge, as in a supercell."}, "notes": ["Each mass is that of one parabolic band with as many electrons and the same conductivity or Seebeck coefficient. Those are of the electrons alone, and count the undoped crystal's own among them.", "The values without an axis are for grains of all orientations side by side.", "While one sign of carrier conducts, the coefficient depends on how the relaxation time changes with energy, and not on its length. The second set of values has scattering in proportion to the density of states, which in doped crystals missed measurements by more, nearly always falling short, and sometimes had the wrong sign.", "The highest power factor is sought among the dopings of 10¹⁷ to 10²¹ per cm³ that give the coefficient the carriers' own sign, and leave the Fermi level within 0.5 eV of the gap.", "Doping only moves the Fermi level in the static crystal's bands, which is crude at 10²¹ per cm³. Phonon drag and polarons are left out, and whether the crystal can be so doped or so heated isn't calculated.", "The remaining notes are on the crystal's structure and ground state.", "The ground state's two gaps alone don't show whether spin–orbit coupling has inverted the bands.", "Without spin–orbit coupling, the gap in r²SCAN+rVV10 of a compound of Pb, Bi or Po can be far wider than the real one, as it is in PbTe and Bi₂Te₃.", "With spin–orbit coupling a gap in r²SCAN+rVV10 is usually too narrow, unless the bands are inverted, so it needn't be nearer the real one than the gap without."], "caution": "Some of these results are doubtful; see the notes after them.", "structure": {"cell": {"a": 5.344, "c": 10.566}, "sites": [["Ba", "1a", 0, 0, 0], ["Ba", "4i", 0, 0.5, 0.2788], ["Bi", "1d", 0.5, 0.5, 0.5], ["Sb", "1c", 0.5, 0.5, 0], ["O", "2g", 0, 0, 0.2408]], "relaxed_in": "r²SCAN+rVV10", "starting_structure": "a calculated one from the Alexandria database"}, "values": {"net_doping_per_cm3": [1e+18, 1e+19, 1e+20, 1e+21], "seebeck_coefficient_microvolt_per_K": {"300 K": [-328, -150, -46, null], "600 K": [-419, -236, -89, null], "900 K": [-225, -285, -128, null]}, "seebeck_coefficient_with_scattering_by_density_of_states_microvolt_per_K": {"300 K": [-272, -100, -17, null], "600 K": [-356, -174, -40, null], "900 K": [-229, -220, -66, null]}, "seebeck_coefficient_by_axis_microvolt_per_K": {"a": {"300 K": [-328, -152, -51, null], "600 K": [-418, -242, -99, null], "900 K": [-100, -292, -143, null]}, "c": {"300 K": [-327, -149, -43, null], "600 K": [-420, -232, -83, null], "900 K": [-314, -282, -119, null]}}, "conductivity_over_relaxation_time_1e18_per_ohm_m_s": {"300 K": [0.12, 1.1, 8.2, null], "600 K": [0.1, 0.98, 7.8, null], "900 K": [0.18, 0.88, 7.3, null]}, "conductivity_over_relaxation_time_by_axis_1e18_per_ohm_m_s": {"a": {"300 K": [0.058, 0.54, 4.3, null], "600 K": [0.052, 0.49, 4.2, null], "900 K": [0.11, 0.47, 4.1, null]}, "c": {"300 K": [0.24, 2.2, 16, null], "600 K": [0.2, 1.9, 15, null], "900 K": [0.32, 1.7, 14, null]}}, "undoped_seebeck_coefficient_microvolt_per_K": {"300 K": -49, "600 K": -44, "900 K": -53}, "undoped_seebeck_coefficient_with_scattering_by_density_of_states_microvolt_per_K": {"300 K": 44, "600 K": -70, "900 K": -115}, "undoped_seebeck_coefficient_by_axis_microvolt_per_K": {"a": {"300 K": 402, "600 K": 191, "900 K": 104}, "c": {"300 K": -593, "600 K": -286, "900 K": -201}}, "undoped_conductivity_over_relaxation_time_1e18_per_ohm_m_s": {"300 K": 3.2e-05, "600 K": 0.015, "900 K": 0.15}, "undoped_conductivity_over_relaxation_time_by_axis_1e18_per_ohm_m_s": {"a": {"300 K": 2.6e-05, "600 K": 0.011, "900 K": 0.11}, "c": {"300 K": 4.4e-05, "600 K": 0.022, "900 K": 0.23}}, "undoped_carriers_of_each_sign_per_cm3": {"300 K": 140000000000000.0, "600 K": 7.8e+16, "900 K": 9.8e+17}, "fermi_level_above_the_conduction_band_bottom_eV": {"300 K": [-0.03, 0.05, 0.23, null], "600 K": [-0.13, 0.0, 0.21, null], "900 K": [-0.21, -0.06, 0.19, null]}, "conductivity_mass_in_electron_masses": {"300 K": [0.24, 0.25, 0.35, null], "600 K": [0.28, 0.29, 0.36, null], "900 K": [0.32, 0.32, 0.38, null]}, "seebeck_mass_in_electron_masses": {"300 K": [0.27, 0.28, 0.33, null], "600 K": [0.3, 0.3, 0.34, null], "900 K": [0.32, 0.32, 0.35, null]}, "highest_power_factor_over_relaxation_time_1e10_W_per_m_K2_s": {"300 K": 2.5, "600 K": 6.7, "900 K": 12}, "doping_at_that_power_factor_per_cm3": {"300 K": 1e+19, "600 K": 4e+19, "900 K": 9e+19}, "seebeck_coefficient_at_that_power_factor_microvolt_per_K": {"300 K": -138, "600 K": -136, "900 K": -137}, "gap_of_these_bands_eV": 0.52}, "ground_state": {"method": "r²SCAN+rVV10", "program": "dft", "energy_above_hull_meV_per_atom": 54, "magnetic_order": "none"}, "notes_on_the_results": {"notes": ["The bands are r²SCAN's, corrected by a fit to HSE06's own levels at 37 k-points. Near the edges the fit misses a point that is left out of it by about 3 meV, on average.", "The bands have a gap of 0.52 eV, against a gap of 0.33 eV in r²SCAN with spin–orbit coupling. HSE06 was made self-consistent on a thin k-mesh, which can widen a narrow gap by about 0.05 eV.", "Within 0.3 eV of their bottom, the conduction bands have minima at Γ (one valley).", "The sums count the calculated bands' states within 1.2 eV of the band edges, with BoltzTraP2's limit on the Fermi function's argument (fd._FD_XMAX) set to 60. For the second set, our script finds the mean squared velocity at each energy in bins of 0.005 meV, on up to eight randomly shifted k-meshes.", "BoltzTraP2 interpolated the bands from 366 k-points that symmetry leaves distinct, and misses further points near the edges by about 1 meV. The crystal's lattice planes lie up to 10.6 Å apart, so each k-point near a band edge was put on a line of 16 across the zone, at right angles to those planes. As a check, the sums were repeated with lines of half as many, and with a Fourier series that is smoother from one line to the next, each time with other random shifts. That changes the given tables of Seebeck coefficients and conductivities by 2% or less, with a coefficient's size taken as at least 86 μV/K and at most 500.", "The undoped crystal's own electrons and holes change the coefficient by 10 μV/K or more up to 10¹⁸ per cm³ at 900 K, and the second set's often at heavier doping and lower temperature too. Those values hang on the gap, and on giving electrons and holes the same relaxation time.", "The undoped values hang on the gap, and the coefficient above all on the assumption that electrons and holes have the same relaxation time. At 300 K the two sets disagree even in its sign, so the bands alone don't settle it. At 300 and 600 K they hold only for a perfect crystal, since a real one's defects can outnumber so few carriers.", "A null Seebeck coefficient at one doping is where the Fermi level would lie over 0.5 eV beyond the gap, which wasn't calculated."]}, "run_times": {"this_property": ["r²SCAN single point, 2 runs (9 atoms): 7 s (36 k-points) and 16 s (128 k-points) on 4 vCPUs (AMD EPYC).", "r²SCAN single point with band energies, 2 runs (9 atoms, 64 k-points): 10 s (bands at 3 k-points) and 23 s (bands at 63 k-points) on 4 vCPUs (AMD EPYC).", "r²SCAN+SOC single point with band energies, 5 runs (9 atoms, 64 k-points): from 11 s (bands at 6 k-points) to 23 s (bands at 37 k-points) on 16 vCPUs (Intel Xeon), summing to 94 s.", "Gaussian-process model of a hybrid's correction to the bands, 3 runs: 1 s each on 4 vCPUs (AMD EPYC), summing to 3 s.", "HSE06+SOC single point with band energies, 2 runs (9 atoms, 18 k-points, light settings): 2.4 min (bands at 13 k-points) and 3.4 min (bands at 18 k-points) on 16 vCPUs (Intel Xeon).", "r²SCAN+SOC single point with band energies, 3 runs (9 atoms, 64 k-points, bands at 102 k-points): 80 s to 2.5 min each on 16 vCPUs (Intel Xeon), summing to 5.3 min.", "BoltzTraP2, band interpolation and Boltzmann transport, 3 runs (9 atoms, 8 bands): from 7 s to 13 s (both of those: 366 irreducible k-points) on 4 vCPUs (AMD EPYC), summing to 29 s.", "BoltzTraP2, band interpolation and search for valleys (9 atoms, 8 bands, 66 irreducible k-points): 4 s on 4 vCPUs (AMD EPYC).", "Together these used 3.5 vCPU-hours."]}}